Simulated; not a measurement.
{"material": "amorphous Al₄₇Hf₂₇Y₂₀Sc₆ oxide", "family": "amorphous high-κ oxides", "design": {"base": "Al", "second": "Y", "second_percent": 20, "third": "Hf", "third_percent": 27, "fourth": "Sc", "fourth_percent": 6, "nitrogen": 0}, "nominal_atomic_percent": {"Al": 17.84, "Hf": 10.25, "O": 62.05, "Sc": 2.28, "Y": 7.59}, "method": "One cell of this glass, which learned potentials quenched from the melt and DFT then relaxed. One cell's values scatter about the glass's. Springs kept the hot anions from pairing. So fast a quench leaves more disorder than a real glass has, and the composition may really crystallise or unmix. VASP then calculated the cells in r²SCAN+rVV10 at one k-point, without spin. A cell counts as relaxed if no force is over 0.15 eV/Å. A learned potential proposes how the ions follow a strain or a field, and directions in which it slides are pinned. That can leave one cell's modulus a fifth too high. The moduli are Voigt's averages, an upper bound. Neighbours are counted within 1.32 times the cation's usual distance to its three nearest anions, and their means are over the cations. The mean bond length averages each kind of bond's median. The formation energy is from the elements' crystals and molecules, whose runs had their own cutoff and k-meshes, with no correction. The electrons' responses are plain r²SCAN's. The spectrum is of independent electrons on a finer mesh, with the empty bands raised by HSE06's shift. Tauc's line is fitted where α is 30,000 to 200,000 per cm, and no gap is given where it ends well below the cells' lowest transitions. The index is at 633 nm, from ε∞ in a finite field, with that spectrum's dispersion.", "check_against_measurements": {"summary": "Against measurements on dense films and bulk glasses of oxides and oxynitrides, this method's mean error, and its root-mean-square error in a change, were: density 1% low and 5% (45 cases); Young's modulus 18% low and 21% (29 cases); index 1% high and 3% (34 cases); dielectric constant κ 3% low and 37% (76 cases); Tauc gap 13% low and 23% (31 cases, and 1 with no value). Over amorphous materials of all sorts, they were 1% high and 2% for 50 bond lengths, and 1% high and 13% for 53 coordination numbers. No formation energy or thermal conductivity was compared.", "properties": {"density": {"bar": "met", "least_change_taken_as_resolved": "12%"}, "Young's modulus": {"bar": "missed, with an error in a change of 21% (23% among films), against a bar of 11% and 64% for predicting no change", "least_change_taken_as_resolved": "26%"}, "refractive index": {"bar": "missed, with an error in a change of 4.1% among films, against a bar of 3.5% and 19% for predicting no change", "least_change_taken_as_resolved": "7%"}, "dielectric constant κ": {"bar": "missed, with an error in a change of 37% (45% among films), against a bar of 15% and 90% for predicting no change", "least_change_taken_as_resolved": "57%"}, "Tauc gap": {"bar": "missed, with an error in a change of 23%, against a bar of 9% and 39% for predicting no change", "least_change_taken_as_resolved": "26%"}, "mean bond length": {"bar": "missed, with an error in a change of 2.7% among films, against a bar of 2% and 22% for predicting no change", "least_change_taken_as_resolved": "4%"}, "mean coordination number": {"bar": "missed, with an error in a change of 13% (15% among films), against a bar of 10% and 69% for predicting no change", "least_change_taken_as_resolved": "17%"}}}, "atoms_in_the_cell": {"Al": 18, "Hf": 10, "O": 62, "Sc": 2, "Y": 8}, "density_g_per_cm3": 5.332, "youngs_modulus_gpa": 120.886, "mean_coordination": 5.158, "mean_bond_length_angstrom": 2.018, "formation_energy_ev_per_atom": -3.521, "static_dielectric_constant": 12.273, "refractive_index": 1.859, "tauc_gap_ev": 5.85, "bulk_modulus_gpa": 112.461, "shear_modulus_gpa": 45.761, "electronic_dielectric_constant": 3.378, "hse06_gap_between_levels_at_gamma_ev": 5.636, "failures": [], "structure_from_the_learned_potential": {"cubic_cell_side_angstrom": 10.83, "positions_angstrom": {"Al": [[5.197, 0.653, 4.963], [10.707, 3.218, 8.533], [5.813, 3.798, 4.74], [9.942, 5.623, 10.068], [8.301, 0.142, 4.531], [2.274, 5.256, 8.997], [7.859, 5.189, 3.368], [1.903, 2.852, 3.549], [0.751, 7.498, 3.764], [10.238, 8.932, 6.073], [8.415, 7.961, 3.974], [5.944, 9.348, 3.064], [5.151, 1.531, 7.871], [7.507, 4.515, 0.487], [3.719, 8.224, 5.129], [10.692, 4.998, 2.414], [5.918, 9.536, 7.519], [0.922, 2.379, 0.942]], "Hf": [[0.14, 5.904, 6.956], [0.08, 8.98, 9.33], [7.479, 4.27, 7.949], [5.98, 6.483, 5.981], [0.774, 10.201, 1.807], [4.09, 3.67, 0.727], [9.229, 1.54, 10.555], [3.0, 8.25, 8.009], [3.188, 5.519, 3.345], [3.694, 0.568, 1.916]], "O": [[1.953, 9.743, 8.987], [3.246, 3.527, 2.566], [2.517, 10.081, 0.994], [1.003, 7.512, 8.045], [5.243, 8.322, 4.296], [2.918, 9.369, 6.213], [4.823, 8.843, 8.742], [1.126, 2.149, 8.029], [10.115, 0.03, 9.437], [5.001, 2.336, 4.941], [6.353, 2.729, 8.115], [6.588, 0.043, 3.971], [0.854, 9.325, 3.609], [9.508, 4.644, 3.677], [9.032, 5.907, 7.443], [4.906, 5.328, 4.508], [9.553, 8.876, 7.699], [2.593, 1.936, 0.495], [3.946, 10.802, 3.93], [0.595, 3.363, 2.374], [8.813, 9.33, 5.028], [0.39, 5.024, 9.033], [5.264, 10.02, 1.568], [9.028, 1.137, 3.322], [5.838, 4.462, 10.781], [4.011, 5.69, 1.424], [7.647, 0.415, 0.338], [4.819, 0.67, 9.404], [6.985, 3.643, 3.438], [8.241, 2.981, 0.85], [3.069, 4.034, 9.901], [3.54, 1.995, 7.37], [10.106, 5.612, 0.926], [5.492, 0.173, 6.641], [10.658, 0.983, 1.085], [9.663, 7.344, 9.826], [7.235, 10.077, 8.567], [0.013, 2.925, 10.37], [1.092, 2.091, 5.009], [1.19, 6.019, 2.833], [9.037, 2.493, 8.613], [0.038, 10.531, 6.238], [6.281, 5.951, 8.119], [10.674, 8.979, 0.576], [8.4, 1.334, 5.819], [6.738, 8.234, 6.675], [8.3, 5.008, 9.804], [7.537, 6.542, 4.506], [5.091, 1.971, 1.415], [2.111, 5.086, 7.262], [6.848, 7.99, 10.536], [6.826, 4.501, 6.036], [0.066, 7.382, 5.483], [1.876, 1.074, 2.862], [10.583, 3.88, 6.696], [7.521, 8.701, 2.657], [7.587, 5.767, 1.725], [2.6, 7.382, 4.129], [3.174, 6.718, 9.39], [2.23, 4.249, 4.663], [4.143, 7.178, 6.52], [9.834, 7.467, 3.073]], "Sc": [[6.128, 10.144, 10.367], [2.091, 3.203, 6.522]], "Y": [[7.882, 7.585, 8.509], [5.116, 6.553, 10.387], [2.577, 1.057, 9.211], [8.989, 0.315, 7.601], [1.782, 10.825, 4.986], [7.125, 1.676, 2.185], [8.778, 7.653, 1.093], [9.794, 2.74, 4.79]]}}, "structure_relaxed_by_dft": {"cubic_cell_side_angstrom": 10.817, "positions_angstrom": {"Al": [[5.192, 0.652, 4.966], [10.692, 3.223, 8.509], [5.795, 3.788, 4.739], [9.929, 5.614, 10.049], [8.296, 0.137, 4.524], [2.268, 5.247, 8.982], [7.842, 5.178, 3.365], [1.902, 2.845, 3.544], [0.757, 7.495, 3.757], [10.224, 8.921, 6.067], [8.397, 7.952, 3.972], [5.932, 9.344, 3.07], [5.133, 1.518, 7.871], [7.494, 4.511, 0.487], [3.722, 8.208, 5.129], [10.681, 4.995, 2.409], [5.909, 9.52, 7.514], [0.918, 2.398, 0.928]], "Hf": [[0.143, 5.892, 6.94], [0.08, 8.971, 9.319], [7.47, 4.255, 7.945], [5.973, 6.469, 5.986], [0.776, 10.208, 1.808], [4.083, 3.665, 0.719], [9.222, 1.552, 10.531], [2.997, 8.233, 8.002], [3.18, 5.51, 3.339], [3.694, 0.576, 1.913]], "O": [[1.95, 9.726, 8.971], [3.254, 3.51, 2.575], [2.52, 10.072, 0.985], [1.005, 7.492, 8.036], [5.242, 8.3, 4.293], [2.927, 9.36, 6.211], [4.822, 8.819, 8.737], [1.114, 2.141, 8.011], [10.109, 0.037, 9.417], [4.968, 2.333, 4.944], [6.328, 2.721, 8.114], [6.581, 0.044, 3.977], [0.861, 9.316, 3.601], [9.495, 4.64, 3.668], [9.02, 5.89, 7.438], [4.892, 5.318, 4.515], [9.546, 8.868, 7.69], [2.587, 1.938, 0.503], [3.952, 10.783, 3.92], [0.599, 3.362, 2.371], [8.798, 9.316, 5.028], [0.385, 5.023, 9.005], [5.269, 10.028, 1.573], [9.039, 1.114, 3.308], [5.829, 4.456, 10.766], [3.995, 5.67, 1.42], [7.653, 0.414, 0.339], [4.799, 0.66, 9.405], [6.97, 3.632, 3.436], [8.231, 2.978, 0.851], [3.057, 4.017, 9.876], [3.522, 1.958, 7.35], [10.098, 5.605, 0.918], [5.485, 0.169, 6.642], [10.653, 0.999, 1.067], [9.654, 7.335, 9.81], [7.231, 10.063, 8.559], [0.013, 2.945, 10.345], [1.1, 2.084, 5.003], [1.19, 6.02, 2.819], [9.016, 2.507, 8.6], [0.033, 10.523, 6.224], [6.274, 5.944, 8.109], [10.663, 8.985, 0.573], [8.382, 1.344, 5.802], [6.726, 8.224, 6.666], [8.284, 5.008, 9.793], [7.532, 6.526, 4.503], [5.095, 1.975, 1.406], [2.109, 5.076, 7.248], [6.846, 7.998, 10.532], [6.824, 4.479, 6.03], [0.076, 7.379, 5.478], [1.87, 1.066, 2.861], [10.565, 3.865, 6.68], [7.51, 8.702, 2.657], [7.573, 5.762, 1.725], [2.599, 7.37, 4.134], [3.17, 6.703, 9.38], [2.207, 4.251, 4.653], [4.134, 7.163, 6.522], [9.824, 7.465, 3.077]], "Sc": [[6.133, 10.128, 10.363], [2.096, 3.192, 6.511]], "Y": [[7.87, 7.579, 8.504], [5.109, 6.557, 10.381], [2.556, 1.052, 9.205], [8.982, 0.318, 7.582], [1.788, 10.812, 4.992], [7.122, 1.659, 2.176], [8.779, 7.659, 1.093], [9.792, 2.737, 4.776]]}}, "run_times": ["melt and quench on the learned potential PET-MAD-S 1.6 (with VASP's single points, to correct its pressure), 6 runs (100 to 103 atoms): 7,371 to 8,116 s each on 4 vCPUs (AMD EPYC).", "r²SCAN+rVV10 relaxation in VASP, 6 runs (100 to 103 atoms): 302 to 1,085 s each on 16 vCPUs (AMD EPYC, Intel Xeon).", "r²SCAN response to a field in VASP, 4 runs (100 to 103 atoms): 1,606 to 1,889 s each on 16 vCPUs (AMD EPYC).", "r²SCAN+rVV10 force constants in VASP, 4 runs (100 to 103 atoms): 508 to 1,354 s each on 16 vCPUs (AMD EPYC).", "r²SCAN+rVV10 elastic constants in VASP, 6 runs (100 to 103 atoms): 938 to 1,410 s each on 16 vCPUs (AMD EPYC).", "HSE06 levels in VASP, 4 runs (100 to 103 atoms): 232 to 280 s each on 16 vCPUs (AMD EPYC).", "r²SCAN optical spectrum in VASP, 4 runs (100 to 103 atoms): 796 to 813 s each on 16 vCPUs (AMD EPYC)."]}